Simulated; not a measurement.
{"formula": "C16H13BrO", "space_group": "P-1", "property": "relaxed structure and formation energy", "method": {"name": "r²SCAN+rVV10", "program": "dft", "known_error": "On molecular and organic crystals with hydrogen in our tests, none with a Hubbard U, it put 14 formation energies 0.1 eV per atom below their measured enthalpies, and made volumes 5% too small, on average. Its competing phases and elements may have used any of our builds. Put on one zero, their energies agreed within 0.13 meV per atom in nine of ten, but about one magnetic run in fifty ended in another state."}, "notes": ["The hull is built from a list of measured and predicted phases of these elements, in the same method. Most of those were relaxed by a learned potential and then loosely by DFT, which in a few left the potential's cell as it was.", "The formation energy leaves out zero-point energy, which matters with so much hydrogen.", "The cohesive energy is relative to free atoms, and not to free molecules.", "An organic compound can lie far above the hull and still keep, since its bonds change only over high barriers.", "The groups are judged by their atoms' distances, and leave out bonds to metals.", "A label such as C1 counts that element's sites, in the structure's order.", "The formation energy is relative to graphite, H₂ molecules, O₂ molecules and solid Br₂.", "Our list of phases has no other structure of this formula, so none was compared.", "In a crystal of molecules, the gap in r²SCAN+rVV10 was typically 35 to 45% narrower than by G₀W₀ in our tests."], "structure": {"cell": {"a": 5.766, "b": 6.974, "c": 15.461, "alpha": 83.28, "beta": 86.89, "gamma": 88.92}, "sites": [["C", "2i", 0.0299, 0.2966, 0.4352], ["C", "2i", 0.0296, 0.3856, 0.1901], ["C", "2i", 0.0478, 0.6382, 0.6536], ["C", "2i", 0.1012, 0.3359, 0.2741], ["C", "2i", 0.0978, 0.7904, 0.4123], ["C", "2i", 0.1528, 0.7535, 0.4959], ["C", "2i", 0.1777, 0.8464, 0.2543], ["C", "2i", 0.1903, 0.5323, 0.8242], ["C", "2i", 0.255, 0.8532, 0.3384], ["C", "2i", 0.2722, 0.4798, 0.9143], ["C", "2i", 0.2674, 0.555, 0.6675], ["C", "2i", 0.3171, 0.9171, 0.1826], ["C", "2i", 0.3346, 0.5003, 0.7516], ["C", "2i", 0.3894, 0.0011, 0.7258], ["C", "2i", 0.4749, 0.9291, 0.3473], ["C", "2i", 0.4665, 0.0054, 0.8095], ["H", "2i", 0.0094, 0.7864, 0.2462], ["H", "2i", 0.0825, 0.2279, 0.602], ["H", "2i", 0.1439, 0.358, 0.1346], ["H", "2i", 0.1799, 0.5626, 0.9614], ["H", "2i", 0.2709, 0.2717, 0.2852], ["H", "2i", 0.2447, 0.3263, 0.9361], ["H", "2i", 0.2224, 0.9381, 0.7186], ["H", "2i", 0.331, 0.7605, 0.5144], ["H", "2i", 0.3876, 0.5329, 0.6131], ["H", "2i", 0.361, 0.9485, 0.8665], ["H", "2i", 0.4581, 0.5048, 0.9162], ["H", "2i", 0.4639, 0.0619, 0.5882], ["H", "2i", 0.5048, 0.4355, 0.7614], ["O", "2i", 0.2379, 0.2798, 0.4492], ["Br", "2i", 0.2016, 0.9134, 0.0698]], "relaxed_in": "r²SCAN+rVV10", "before_relaxation": {"source": "a measured one from the Crystallography Open Database", "space_group": "P-1", "cell": {"a": 5.898, "b": 7.301, "c": 15.559, "alpha": 83.46, "beta": 87.86, "gamma": 88.45}, "sites": [["C", "2i", 0.0197, 0.2954, 0.4395], ["C", "2i", 0.0198, 0.3887, 0.1977], ["C", "2i", 0.0571, 0.6411, 0.6491], ["C", "2i", 0.0881, 0.3354, 0.2809], ["C", "2i", 0.1059, 0.7893, 0.4108], ["C", "2i", 0.1579, 0.759, 0.4923], ["C", "2i", 0.1824, 0.8504, 0.2552], ["C", "2i", 0.1921, 0.5347, 0.8172], ["C", "2i", 0.2584, 0.8541, 0.3379], ["C", "2i", 0.2693, 0.4783, 0.908], ["C", "2i", 0.2715, 0.5634, 0.6637], ["C", "2i", 0.3158, 0.9176, 0.1855], ["C", "2i", 0.3359, 0.5073, 0.7474], ["C", "2i", 0.3985, 0.0061, 0.723], ["C", "2i", 0.4711, 0.9273, 0.3481], ["C", "2i", 0.4766, 0.0088, 0.8051], ["H", "2i", 0.0413, 0.8024, 0.2469], ["H", "2i", 0.0429, 0.2327, 0.6022], ["H", "2i", 0.1188, 0.3724, 0.1511], ["H", "2i", 0.1875, 0.5502, 0.9474], ["H", "2i", 0.2322, 0.2836, 0.2899], ["H", "2i", 0.2405, 0.3499, 0.924], ["H", "2i", 0.2566, 0.9588, 0.7156], ["H", "2i", 0.3069, 0.7715, 0.5079], ["H", "2i", 0.3718, 0.5491, 0.6172], ["H", "2i", 0.39, 0.9615, 0.8534], ["H", "2i", 0.4289, 0.4988, 0.9104], ["H", "2i", 0.4754, 0.0692, 0.5967], ["H", "2i", 0.4773, 0.4506, 0.7567], ["O", "2i", 0.2214, 0.286, 0.4547], ["Br", "2i", 0.2027, 0.9174, 0.0728]]}}, "values": {"formation_energy_eV_per_atom": -0.049, "energy_above_hull_meV_per_atom": 188, "cohesive_energy_eV_per_atom": 5.15, "band_gap_eV": 2.51, "gap_is_direct": true, "least_direct_gap_eV": 2.51, "density_g_per_cm3": 1.62, "volume_Å3_per_atom": 9.94, "magnetic_order": "none", "covalent_groups_of_non_metals_per_formula_unit": {"C16H13BrO": 1}, "dimensions_of_bonding": 0, "is_polar": false, "nearest_neighbours_Å": {"C–H": 1.08, "C–O": 1.23, "C–C": 1.34, "C–Br": 1.9}, "neighbours": {"C1": "1 O at 1.23 Å and 2 C at 1.47 and 1.49 Å", "C2, C4, C5, C6, C7, C11, C13, C14, C15 and C16": "1 H at 1.08 to 1.09 Å and 2 C at 1.34 to 1.47 Å (C–C–C 118 to 127°)", "C3, C8 and C9": "3 C at 1.40 to 1.50 Å", "C10": "3 H (2 at 1.09 and 1 at 1.10 Å) and 1 C at 1.50 Å", "C12": "2 C at 1.38 and 1.39 Å (122° apart) and 1 Br at 1.90 Å", "H1, H2, H3, H4, H5, H6, H7, H8, H9, H10, H11, H12 and H13": "1 C at 1.08 to 1.10 Å", "O": "1 C at 1.23 Å", "Br": "1 C at 1.90 Å"}, "lowest_mixture_of_other_formulas": [{"formula": "C", "share_of_atoms": 0.435}, {"formula": "CH4", "space_group": "I-43m", "share_of_atoms": 0.403, "formation_energy_eV_per_atom": -0.258, "structure_is_from": "the Materials Project"}, {"formula": "(H3O)Br", "space_group": "R3m", "share_of_atoms": 0.161, "formation_energy_eV_per_atom": -0.827, "structure_is_from": "the Materials Project"}], "energy_above_that_mixture_meV_per_atom": 188}, "measured": ["Measured at an unlisted temperature: a = 5.898 Å, b = 7.301 Å, c = 15.559 Å, α = 83.46°, β = 87.86° and γ = 88.45° (Li et al., Acta Crystallographica E, 2008; COD 2219984). The relaxed volume is 7.3% smaller. In the measured cell, the relaxed fractional coordinates put every atom but H within 0.14 Å of its measured place, and every H within 0.32 Å. A measured place of H is often rough, above all where it was found with X-rays, which hardly see H and put it too near the atom that it is bonded to."], "notes_on_the_results": {"notes": ["DFT reaches this structure both by itself and after a learned potential has taken the relaxation's first steps. No distortion of lower symmetry was looked for, except any that an order of spins or orbitals brings, so the crystal may be unstable against one.", "Its volume ends 7% smaller than in the measured structure from which it began. The calculation leaves out thermal and zero-point expansion.", "The strongest bonds, judged by their lengths, form separate C₁₆H₁₃OBr groups, and the shortest contact between those is H–H at 2.42 Å. Between atoms other than H it is C–O at 3.30 Å.", "No moments survive from a start with parallel spins.", "The band gap is direct, at the zone-boundary point k = (0, 0, 0.5). The valence bands are as high at a point near k = (0.22, −0.07, 0.34), to within 0.01 eV. Here k is in the reciprocal axes of the conventional cell."]}, "run_times": {"relaxation_and_ground_state": ["The learned potential PET-MAD, first guess at the structure, which DFT may not use (62 atoms): 35 s on 4 vCPUs (AMD EPYC).", "r²SCAN+rVV10 single point, 2 runs (62 atoms, spin-polarised): 16 s (16 k-points) and 17 s (18 k-points) on 16 vCPUs (AMD EPYC).", "r²SCAN+rVV10 relaxation, 4 runs (62 atoms): from 11 s (16 k-points, 2 steps) to 30 s (18 k-points, 15 steps) on 16 vCPUs (AMD EPYC), summing to 90 s.", "r²SCAN+rVV10 single point with band energies, 2 runs (62 atoms, 16 k-points): 20 s (bands at 70 k-points) and 23 s (bands at 38 k-points) on 16 vCPUs.", "Together these used 47 vCPU-minutes."]}}